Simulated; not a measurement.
{"formula": "La2Pd4Pt2P", "space_group": "I4/mmm", "property": "optical response and colour of a metal", "method": {"name": "r²SCAN", "program": "dft", "known_error": "In our tests on 21 metals, its reflectance near 633 nm missed the measured one by 4 percentage points in the median, but by 19 to 28 in copper, TiN and AuAl₂, and in an earlier test by 38 in VN."}, "notes": ["The spectrum is that of independent particles, without local fields or spin–orbit coupling. The free electrons' damping isn't calculated, but taken as 0.1 eV. The transitions between bands are smeared by 0.1 eV, and their lifetimes, which would smooth peaks and dips, are left out.", "A reflectance is a flat surface's at normal incidence, and the colour is that of its mirror reflection in daylight. They and ε are means over polarisations. The film is free-standing and has that mean ε, and the sunlight is AM1.5G. The sphere is far smaller than the wavelength, and a value for a range is a mean over photon energy. The dip is the lowest clear local minimum from 390 to 750 nm, and its place is only rough.", "r²SCAN misplaces the f levels of La, so the transitions from or to them are unreliable.", "The lowest plasmon is taken as the first energy at which ε₁ rises through zero with an ε₂ under 2, or under 5 if that zero is sharp. The strongest peak of energy loss can lie far higher. Over 8 eV ε₁ often grazes zero, so the plasmon can be many eV wide, and another zero could have counted. Its energy hasn't been tested against measurement."], "values": {"unscreened_plasma_energy_of_free_electrons_eV": 4.13, "least_unscreened_plasma_energy_over_polarisations_eV": 2.81, "polarisation_of_plasmon_and_onset": "along c", "lowest_plasmon_eV": 10.96, "interband_onset_eV": null, "reflectance_percent": {"450 nm": 44, "550 nm": 41, "633 nm": 44, "650 nm": 45}, "permittivity_at_633_nm": {"ε1": 1.9, "ε2": 13}, "dip_in_reflectance": {"wavelength_nm": 530, "reflectance_percent": 40}, "interband_ε2": {"0.5 eV": 21, "0.75 eV": 49, "1 eV": 32, "1.25 eV": 22, "1.5 eV": 18, "2 eV": 12, "3 eV": 14, "5 eV": 8.2}, "colour_CIELAB": {"L*": 71, "a*": 4, "b*": -3, "C*": 5}, "sunlight_absorbed_by_an_opaque_piece_percent": 47, "daylight_through_a_10_nm_film_percent": 35, "width_of_hyperbolic_range_eV": 0.0, "absorption_of_a_small_sphere_in_water_um2_per_um3": {"400 to 700 nm": 15, "700 to 1350 nm": 6.8}, "mean_interband_ε2_from_800_to_2500_nm": 30}, "structure": {"cell": {"a": 6.158, "c": 8.925}, "sites": [["La", "4d", 0, 0.5, 0.25], ["Pd", "8h", 0.272, 0.272, 0], ["Pt", "4e", 0, 0, 0.264], ["P", "2a", 0, 0, 0]], "relaxed_in": "r²SCAN", "starting_structure": "a calculated one from the Alexandria database"}, "ground_state": {"method": "r²SCAN", "program": "dft", "energy_above_hull_meV_per_atom": 50, "magnetic_order": "none"}, "notes_on_the_results": {"notes": ["The free electrons' plasma energy is 4.13 eV (2.8 across c and 5.9 along c). The plasmon is given for light polarised along c, where the crystal conducts best. That polarisation's ε₁ first rises through zero at 2.27 eV, but with an ε₂ of 12 that is too damped to count as a plasmon. The lowest zero that is sharp, or has little loss, is the plasmon at 10.96 eV.", "Up to 8 eV, the mean ε₂ of the transitions between bands has local peaks of 48 at 0.8 eV and 14 at 2.8 eV. For light polarised along c, the ε₂ of the transitions between bands is already over 1 at 0.3 eV, the lowest energy that is looked at, so no onset is given. A clear window, in which it stays under 1 just above the plasmon, is looked for only where the plasmon lies under 5 eV.", "At 633 nm, by axis, ε is 3.1 + 13i across c and −0.69 + 13i along c. Depending on the polarisation, it reflects 43% across c and 48% along c, a contrast of 5 points.", "The absorption of a small sphere of it in water has no strong, clear peak between 0.5 and 5 eV, but rises to 59 μm² per μm³ by 5 eV. The sphere's plasmon needs ε₁ near −3.5 and a small ε₂.", "From 1.60 eV to 2.27 eV, ε₁ is negative for one polarisation and positive for another, and that is the widest of several such stretches. But to count as hyperbolic it has to be larger in size than ε₂ in both, and no such range is 0.05 eV wide. Within that stretch it comes nearest at 1.80 eV, where ε is 2.6 + 14i across c and −2.3 + 12i along c."]}, "run_times": {"this_property": ["r²SCAN single point with independent-particle optics (9 atoms, 7×7×7 k-mesh, 173 bands, k·p interpolation between the k-points): 2.0 min on 4 vCPUs (AMD EPYC)."]}}